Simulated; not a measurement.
{"formula": "CaCrO4", "space_group": "I4_1/amd", "property": "point defect", "of": {"defect": "Cl on O's site"}, "method": {"name": "HSE06 supercell at one k-point, with the atoms held where r²SCAN left them after a search in PBEsol, and corrected for its size", "program": "VASP 6.6.1, with our DFT code for the band gap and the permittivities, and pydefect 0.10.1 for the correction"}, "notes": ["Charges from +1 to −1 were calculated, in a supercell of 48 atoms whose images lie 9.6 Å apart. There, at one mean-value k-point, away from Γ, VASP relaxed 13 defect structures with PBEsol, and then, with r²SCAN, the best at each charge that the defect held. A relaxation stops, often at its first step in the second functional, once it is predicted to gain under 4 meV more in the first or 8 meV in the second, and that gain is counted. One that runs out of steps may have up to 50 meV left. The size correction (after Kumagai and Oba) uses a static permittivity of 7.0 to 9.9 by axis.", "Only the nearest neighbours are listed, so longer bonds may be left out.", "In such a compound of Cr, HSE06's gap may be too wide as well as too narrow, and the levels' depths err with it.", "The remaining notes are on the crystal's structure and ground state.", "In a chromate or an alkali metal's vanadate, the gap in r²SCAN can be too wide, as four were by 15 to 23% in our tests."], "caution": "Some of these results are doubtful; see the notes after them.", "values": {"host_band_gap_eV": 3.69, "stable_charges": [1, 0], "transition_levels": [{"charges": "+1/0", "above_valence_band_eV": 1.93, "below_conduction_band_eV": 1.76}]}, "structure": {"origin_choice": 2, "cell": {"a": 7.23, "c": 6.254}, "sites": [["Ca", "4a", 0, 0.75, 0.125], ["Cr", "4b", 0, 0.25, 0.375], ["O", "16h", 0, 0.0702, 0.2154]], "relaxed_in": "r²SCAN", "starting_structure": "a measured one from the Crystallography Open Database"}, "ground_state": {"method": "r²SCAN", "program": "our DFT code", "energy_above_hull_meV_per_atom": 0, "magnetic_order": "none"}, "notes_on_the_results": {"notes": ["VASP then ran HSE06 on three of the defect's structures and on the perfect cell, with the atoms held. Those are the states that were stable in r²SCAN or might become so, and the hybrid hasn't tested any other charge. The valence-band top is the perfect cell's highest level, moved by r²SCAN's step from its k-point to the true top, and the gap of 3.7 eV is HSE06's by our DFT code.", "As the Fermi level rises through the gap, the defect's charge goes from +1 to 0. (+1/0) lies 1.93 eV above the valence-band top and 1.76 eV below the conduction-band bottom. No negative state was found to be stable in the gap (though the crossing (0/−1) lies only 0.16 eV inside the conduction band).", "Counting from the valence-band top, the study from r²SCAN's energies, in the same gap, has (+1/0) at 2.30 eV.", "At a charge of +1, it has 1 Cr at 2.09 Å and 2 Ca at 2.66 to 2.78 Å, where O had 1 Cr at 1.64 Å and 2 Ca at 2.38 to 2.49 Å, and lies 0.6 Å off the site. At a charge of 0, with one unpaired electron and 81% of the atoms' spin on one Cr, it has 1 Cr at 2.15 Å and 2 Ca at 2.60 to 2.75 Å, where O had 1 Cr at 1.64 Å and 2 Ca at 2.38 to 2.49 Å, and lies 0.5 Å off the site.", "At a charge of −1, HSE06 leaves a force of 2.5 eV/Å, net of any in the perfect cell, on an atom of a localised state that misses being stable by 0.16 eV, so that state might gain up to some tenths of an eV by relaxing.", "At a charge of −1 the extra electrons spread widely from each of the search's usual starting structures that settled in PBEsol, whose conduction band lies too low. So three distorted starting structures were relaxed again at a k-point where that band lies 0.30 eV higher. None gave a settled structure with those electrons localised in the gap. A DX centre isn't ruled out."], "on_the_method": {"known_error": "Twenty donors' levels were 0.13 eV from measured ones on average, but the eight deeper than 0.1 eV were 0.3 off and the worst 1.2."}}, "run_times": {"this_property": ["Our DFT code, r²SCAN single point (12 atoms, 4×4×4 k-mesh): 8 s on 4 vCPUs (Intel Xeon Platinum 8488C).", "Our DFT code, HSE06 single point (12 atoms, 4×4×4 k-mesh): 18 s on 16 vCPUs (Intel Xeon).", "Our DFT code, r²SCAN single point with band energies (12 atoms, 5×5×5 k-mesh, bands at 4 k-points): 8 s on 4 vCPUs (Intel Xeon).", "Our DFT code, r²SCAN DFPT Γ-point phonons, permittivity and Born charges with their ground state (12 atoms, 5×5×5 k-mesh, further k-points of its own for the field's response): 21 s on 16 vCPUs (AMD EPYC).", "pydefect, finite-size charge corrections, 13 runs: 2 s each on 4 vCPUs, summing to 26 s.", "Its runs, timed or not, include those on the perfect crystal, and the semilocal search for the defect's structures."]}}